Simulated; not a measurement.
{"formula": "K3NaCe2O6", "space_group": "C2/m", "property": "band gap", "method": {"name": "HSE06, without phonons or spin–orbit coupling, but for the values that name the coupling", "program": "dft", "known_error": "In our three tests on gaps that end in an empty f level, HSE06 without spin–orbit coupling lay 0 to 1.1 eV above the measured optical gap."}, "notes": ["Coordinates of k are in the reciprocal axes of the conventional cell."], "structure": {"cell": {"a": 6.127, "b": 10.606, "c": 6.486, "beta": 108.25}, "sites": [["K", "2a", 0, 0, 0], ["K", "4g", 0, 0.3446, 0], ["Na", "2d", 0, 0.5, 0.5], ["Ce", "4h", 0, 0.1672, 0.5], ["O", "4i", 0.1976, 0, 0.6901], ["O", "8j", 0.2491, 0.3155, 0.6937]], "relaxed_in": "r²SCAN", "starting_structure": "a calculated one from the Alexandria database"}, "values": {"band_gap_eV": 4.34, "gap_type": "indirect", "valence_top_at": "zone-boundary point k = (0.5, 0.5, 0)", "conduction_bottom_at": "zone-boundary point k = (0, 0, 0.5)", "least_direct_gap_eV": 4.39, "least_direct_gap_at": "zone-boundary point k = (0, 0, 0.5)", "band_gap_with_spin_orbit_eV": 4.25}, "ground_state": {"method": "r²SCAN", "program": "dft", "energy_above_hull_meV_per_atom": 0, "band_gap_eV": 2.69, "magnetic_order": "none"}, "notes_on_the_results": {"notes": ["The gap with spin–orbit coupling is HSE06's, less the 0.09 eV that the coupling takes from the gap in r²SCAN on this structure."]}, "run_times": {"this_property": ["HSE06 single point with band energies (12 atoms, 45 k-points, bands at 6 k-points): 1.9 min on 16 vCPUs (Intel Xeon).", "r²SCAN+SOC single point with band energies (12 atoms, 45 k-points, with a search for the band edges over many further k-points): 19 s on 16 vCPUs (Intel Xeon).", "Together these used 35 vCPU-minutes.", "Of these, the runs added for a study of the band edges with spin–orbit coupling (methods run: r²SCAN+SOC) used 5.1 vCPU-minutes.", "A calculation may also rest on runs that weren't added for it."]}}